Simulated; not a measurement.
{"series": "infrared bands: on several surfaces: first SiMe₃(NMe₂) binds at X–H and loses NMe₂ as HNMe₂; and in this step AlMe₃ monomer displaces the grafted silyl group, which leaves with Me", "what_changes": "the surface", "about": "These values are gathered from the members' own records, and the series may have further members that aren't given here. A pair of members is compared in the methods that have both. The methods disagree on it if two put it in opposite orders, each by more than any stated margin, and it's otherwise too close to tell if one is within that margin. Signs are counted likewise. A percentage is null where the mean size is within the margin. Agreement between methods doesn't show that they're right.", "quantities": [{"quantity": "the harmonic wavenumber of the mean C–H stretch of CH₃ on M, after the step, in cm⁻¹", "methods_and_checks": ["Plane-wave PAW DFT on slabs in VASP 6.6.1, with each method's force constants at its own minimum, for the atoms around the named group alone. In the quantity's name, M stands for an added group's central atom, A for one of the face's own atoms other than C, N, O or a chalcogen, and Hal for a halogen. A mean is over r²SCAN+rVV10's modes of that motion, by our code's assignment, whatever their phase or intensity, so neither it nor a highest mode need be where a member's band peaks. The other methods' modes are matched to those. Anharmonicity, which these values lack, lowers a stretch of H by about 4%, or more if it's hydrogen-bonded. Against 27 measured bands of groups on oxides and nitrides, mostly as powders or films, r²SCAN+rVV10's wavenumbers (with anharmonicity for stretches of H, and otherwise harmonic) are a median 1.5% off, or 27 cm⁻¹, with 11 too high. 25 are within 6%, and the worst is 9% off. Of 24 differences of 20 cm⁻¹ or more between like bands, 19 have the right sign, and their median error is 60%. 2 more measured bands couldn't be matched with a calculated one. 1 hadn't finished, and couldn't turn the verdict. That missed our marks, which were a median of 2.5%, nine in ten within 6%, four signs in five, and differences to 50%."], "members": [{"member": "hydroxylated α-Al₂O₃(0001), with 15.3 bridging OH per nm²", "note": "Here it's the mean C–H stretch of CH₃ on Al.", "r²SCAN+rVV10": 3024.0, "rev-vdW-DF2": 2945.0, "PBEsol": 2975.0}, {"member": "α-cristobalite SiO₂(101) with 4.9 single silanols per nm²", "note": "Here it's the mean C–H stretch of CH₃ on Al.", "r²SCAN+rVV10": 3033.0, "rev-vdW-DF2": 2954.0, "PBEsol": 2977.0}], "agreement": {"margin": 10.0, "all methods": {"on_each_member's_sign": {"agree": 2, "disagree": 0}, "on_each_pair's_order": {"agree": 0, "disagree": 0, "too_close_to_tell": 1}}, "rev-vdW-DF2 against r²SCAN+rVV10": {"on_each_member's_sign": {"agree": 2, "disagree": 0}, "on_each_pair's_order": {"agree": 0, "disagree": 0, "too_close_to_tell": 1}, "mean_difference": -79.0, "mean_absolute_difference_as_percent_of_the_mean_size": 2.6, "mean_absolute_difference_in_changes_between_members_as_percent_of_their_mean_size": null}, "PBEsol against r²SCAN+rVV10": {"on_each_member's_sign": {"agree": 2, "disagree": 0}, "on_each_pair's_order": {"agree": 0, "disagree": 0, "too_close_to_tell": 1}, "mean_difference": -52.5, "mean_absolute_difference_as_percent_of_the_mean_size": 1.7, "mean_absolute_difference_in_changes_between_members_as_percent_of_their_mean_size": null}}}, {"quantity": "the harmonic wavenumber of the mean umbrella of CH₃ on M, after the step, in cm⁻¹", "methods_and_checks": ["Plane-wave PAW DFT on slabs in VASP 6.6.1, with each method's force constants at its own minimum, for the atoms around the named group alone. In the quantity's name, M stands for an added group's central atom, A for one of the face's own atoms other than C, N, O or a chalcogen, and Hal for a halogen. A mean is over r²SCAN+rVV10's modes of that motion, by our code's assignment, whatever their phase or intensity, so neither it nor a highest mode need be where a member's band peaks. The other methods' modes are matched to those. Anharmonicity, which these values lack, lowers a stretch of H by about 4%, or more if it's hydrogen-bonded. Against 27 measured bands of groups on oxides and nitrides, mostly as powders or films, r²SCAN+rVV10's wavenumbers (with anharmonicity for stretches of H, and otherwise harmonic) are a median 1.5% off, or 27 cm⁻¹, with 11 too high. 25 are within 6%, and the worst is 9% off. Of 24 differences of 20 cm⁻¹ or more between like bands, 19 have the right sign, and their median error is 60%. 2 more measured bands couldn't be matched with a calculated one. 1 hadn't finished, and couldn't turn the verdict. That missed our marks, which were a median of 2.5%, nine in ten within 6%, four signs in five, and differences to 50%."], "members": [{"member": "hydroxylated α-Al₂O₃(0001), with 15.3 bridging OH per nm²", "note": "Here it's the mean umbrella of CH₃ on Al.", "r²SCAN+rVV10": 1215.0, "rev-vdW-DF2": 1188.0, "PBEsol": 1161.0}, {"member": "α-cristobalite SiO₂(101) with 4.9 single silanols per nm²", "note": "Here it's the mean umbrella of CH₃ on Al.", "r²SCAN+rVV10": 1210.0, "rev-vdW-DF2": 1184.0, "PBEsol": 1153.0}], "agreement": {"margin": 10.0, "all methods": {"on_each_member's_sign": {"agree": 2, "disagree": 0}, "on_each_pair's_order": {"agree": 0, "disagree": 0, "too_close_to_tell": 1}}, "rev-vdW-DF2 against r²SCAN+rVV10": {"on_each_member's_sign": {"agree": 2, "disagree": 0}, "on_each_pair's_order": {"agree": 0, "disagree": 0, "too_close_to_tell": 1}, "mean_difference": -26.5, "mean_absolute_difference_as_percent_of_the_mean_size": 2.2, "mean_absolute_difference_in_changes_between_members_as_percent_of_their_mean_size": null}, "PBEsol against r²SCAN+rVV10": {"on_each_member's_sign": {"agree": 2, "disagree": 0}, "on_each_pair's_order": {"agree": 0, "disagree": 0, "too_close_to_tell": 1}, "mean_difference": -55.5, "mean_absolute_difference_as_percent_of_the_mean_size": 4.6, "mean_absolute_difference_in_changes_between_members_as_percent_of_their_mean_size": null}}}]}